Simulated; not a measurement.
{"title": "Te(C₂H₅)₂(g) → TeC₂H₅* + C₂H₅*, at two bonded surface atoms (bare Ga and bare Sb) on GaSb(110)", "sort": "dissociative adsorption", "process": "epitaxy on GaSb from the vapour, or its doping, pretreatment or contamination", "equation": "Te(C₂H₅)₂(g) → TeC₂H₅* + C₂H₅*", "surface": "GaSb(110): unreconstructed, and the face of cleavage rather than the usual one of growth. It is clean. The site is two bonded surface atoms (Ga and Sb), which are bare. In the equation, * marks a group on the surface.", "molecules": ["diethyl telluride"], "series": [{"series": "dissociative adsorption, as the reaction changes (crystal: GaSb; face: (110); cover of the other sites: none; at two bonded surface atoms (bare Ga and bare Sb))", "what_changes": "the reaction", "here": "Te(C₂H₅)₂(g) → TeC₂H₅* + C₂H₅*"}, {"series": "dissociative adsorption, as the crystal changes (reaction: Te(C₂H₅)₂(g) → TeC₂H₅* + C₂H₅*; face: (110); cover of the other sites: none; site: two bonded surface atoms)", "what_changes": "the crystal", "here": "GaSb, at two bonded surface atoms (bare Ga and bare Sb)"}], "method": {"slab": "The slab has 5 atomic layers, and was built at the bulk's r²SCAN+rVV10 lattice constants. Its lowest layer is held, as is the underside's ending of H. The top's reconstruction and cover were chosen, and weren't tested against others. For this record DFT relaxed all but the 24 held atoms of the slab's 72 (Ga₃₀Sb₃₀H₁₂), in a periodic cell of 12.95 by 12.21 Å at 90° (1.58 nm²) that is 27.5 Å high.", "dft": "Plane-wave PAW DFT in our DFT code, with a cutoff of 510 eV (around which the plane waves fade out), a 2×2 mesh of k-points shifted from Γ by 0.5 and 0.5 of a step, Gaussian smearing of 0.02 eV and a dipole correction. Each gas is one molecule in a box, at the same cutoff. Structures were converged on r²SCAN+rVV10's own forces, to 0.03 eV/Å unless a doubt says otherwise, by our optimiser, in which a learned potential only chooses the next point. Each energy is then a single point with a search for lower electronic states, magnetic ones included. The values in HSE06-D3(BJ), rev-vdW-DF2 and RPBE are such single points on r²SCAN+rVV10's structures, and not those methods' own minima or saddles. RPBE has no dispersion term, so can put a state that dispersion binds, as it does a large adsorbed molecule, far too high.", "search": "Paths were searched with the potential PET-MAD (PET-MAD-S 1.6, learned from r²SCAN without spin), with D3(BJ) added. From 2 choices of reacting atoms it relaxed 112 poses with the bonds half made, tried to climb from 16 of them to saddles, and drove the bonds from 10 other starts, and found 10 paths, repeats included. The choices were of these sorts: TeC₂H₅ goes to the Ga atom and C₂H₅ to the Sb atom; TeC₂H₅ goes to the Sb atom and C₂H₅ to the Ga atom. 3 of the lowest paths were then tried in DFT. The record gives one that runs downhill from the gas if there is one, and otherwise the lowest, preferring those without side reactions. Each saddle has a negative curvature in DFT, and was followed down on both sides. A lower path, or another reaction altogether, may exist. Any barrier between the gas and the path's start wasn't searched for in DFT.", "zero_point_terms": "They are harmonic, from the vibrations of 17 atoms at and around the reacting bonds, with all the others held. Each is for r²SCAN+rVV10's own states, and needn't suit a method whose value is between others. None is given for a value whose free molecule isn't wholly among those atoms.", "warnings": "The optimiser's points go through the program's interface for dynamics, which can warn of a trajectory's energy whenever the search jumps to an unrelated structure. A real change of electronic state at a given structure shows against its single point, and is then listed as a doubt."}, "known_errors": ["This sort of step missed our check against measurements. Against 3 measured activation energies of hydrides' and HCl's sticking on Si(001) and Ge(001), with zero-point terms added and the lowest of our mechanisms for each, r²SCAN+rVV10 was off by 0.33 eV on average (98% of their mean size), and too low in each. On the same structures the error was 0.26 eV (77%) in HSE06-D3(BJ), 0.21 eV (62%) in rev-vdW-DF2, 0.19 eV (57%) in RPBE. An apparent activation energy of sticking is only a rough measure of the saddle's energy from the gas.", "In 94 random steps of this kind, a second search with two to four times the tries found a path more than 0.1 eV lower, or one with no barrier, in 6, where barriers averaged 1.0 eV. Six slower ones hadn't ended, and neither search can find a mechanism that wasn't among its routes.", "On our structures, mostly of non-metals, VASP's single points repeated 133 of r²SCAN+rVV10's barriers to 0.008 eV on average (1% of their mean size), and 159 reaction energies to 0.012 eV (1%). A finer k-mesh moved such values by under 0.01 eV on average (under 1%), and by 0.17 eV at most.", "Energies are electronic ones, extrapolated to no smearing, with no zero-point, thermal or entropy terms and no spin–orbit coupling. They hold for this slab and coverage, and the slab's size wasn't varied for this case."], "reacting_bonds": {"site_and_mechanism": "TeC₂H₅ goes to the Sb atom and C₂H₅ to the Ga atom", "bonds_to_form": ["Te73–Sb4", "C74–Ga8"], "bonds_to_break": ["Te73–C74"]}, "outcome": "One saddle was found on the path.", "values": [{"quantity": "barrier", "definition": "The energy of the saddle less that of the adsorbed complex. The path itself starts 0.21 eV above the latter, and no barrier between those two was calculated.", "eV": {"r²SCAN+rVV10": 1.65, "HSE06-D3(BJ)": 1.88, "rev-vdW-DF2": 1.5, "RPBE": 1.66}, "agreement": "The slab's 3 methods with dispersion span 0.38 eV, or 23% of r²SCAN+rVV10's value.", "zero_point_term_to_add_eV": {"r²SCAN+rVV10": -0.08}}, {"quantity": "saddle's energy from the gas", "definition": "The energy of the saddle less that of the reactants apart. It's negative where the saddle lies below the gas's level.", "eV": {"r²SCAN+rVV10": 0.28, "HSE06-D3(BJ)": 0.24, "rev-vdW-DF2": 0.3, "RPBE": 1.35}, "agreement": "The slab's 3 methods with dispersion agree on the sign, and span 0.06 eV, or 21% of r²SCAN+rVV10's value. RPBE, without dispersion, has the same sign as r²SCAN+rVV10."}, {"quantity": "reverse barrier", "definition": "The energy of the saddle less that of the path's end.", "eV": {"r²SCAN+rVV10": 0.98, "HSE06-D3(BJ)": 1.2, "rev-vdW-DF2": 0.86, "RPBE": 0.8}, "agreement": "The slab's 3 methods with dispersion span 0.34 eV, or 35% of r²SCAN+rVV10's value.", "zero_point_term_to_add_eV": {"r²SCAN+rVV10": -0.06}}, {"quantity": "adsorption energy", "definition": "The energy of the adsorbed complex less that of the reactants apart. It's negative where the gas binds, before it reacts. Only places near the reacting sites were searched.", "eV": {"r²SCAN+rVV10": -1.37, "HSE06-D3(BJ)": -1.64, "rev-vdW-DF2": -1.19, "RPBE": -0.3}, "agreement": "The slab's 3 methods with dispersion agree on the sign, and span 0.45 eV, or 33% of r²SCAN+rVV10's value. RPBE, without dispersion, has the same sign as r²SCAN+rVV10."}, {"quantity": "reaction energy", "definition": "The energy of the path's end less that of the reactants apart. It's negative where the step releases energy. The product is the minimum in which this path ends, and may not be the lowest.", "eV": {"r²SCAN+rVV10": -0.7, "HSE06-D3(BJ)": -0.96, "rev-vdW-DF2": -0.56, "RPBE": 0.56}, "agreement": "The slab's 3 methods with dispersion agree on the sign, and span 0.40 eV, or 57% of r²SCAN+rVV10's value. RPBE, without dispersion, has the opposite sign to r²SCAN+rVV10."}, {"quantity": "reaction energy to the lowest product found", "definition": "The same equation's energy, to the lowest product of a separate search over sites and conformers, which a learned potential proposed and DFT relaxed. No path to that product was calculated. This case's series take this value. Its route or site, before it relaxed: TeC₂H₅ goes to the Ga atom and C₂H₅ to the Sb atom. In it Sb4 is bonded to C74, Ga7, Ga16 and Ga8; Ga8 is bonded to Te73, Sb5, Sb20 and Sb4; Te73 is bonded to C81 and Ga8; C74 is bonded to H79, H80, C75 and Sb4.", "eV": {"r²SCAN+rVV10": -1.49, "HSE06-D3(BJ)": -1.83, "rev-vdW-DF2": -1.28, "RPBE": -0.27}, "agreement": "The slab's 3 methods with dispersion agree on the sign, and span 0.55 eV, or 37% of r²SCAN+rVV10's value. RPBE, without dispersion, has the same sign as r²SCAN+rVV10."}], "rate_constants": {"about": "log₁₀ of rates in s⁻¹ over one saddle at one site, by harmonic transition-state theory. Each takes its method's energies, and r²SCAN+rVV10's quantum vibrations of the atoms that the zero-point terms cover, with those under 50 cm⁻¹ raised to that. The spread is that of the methods with dispersion. It isn't the whole error, since tunnelling, other paths, anharmonic motion and the other atoms' entropy are left out. None is given where a barrier is too low for the theory, or from a molecule that the method binds by under 3kT. They haven't been checked against measurements, and aren't rates of growth or etching.", "tables": [{"of": "From the adsorbed complex over the saddle. The molecule can desorb instead, so this doesn't rank gases by how readily they react.", "rates": [{"celsius": 400, "log10_per_second": {"r²SCAN+rVV10": 1.5, "HSE06-D3(BJ)": -0.2, "rev-vdW-DF2": 2.7, "RPBE": 1.5}, "spread_in_decades": 2.9}, {"celsius": 550, "log10_per_second": {"r²SCAN+rVV10": 3.7, "HSE06-D3(BJ)": 2.3, "rev-vdW-DF2": 4.7, "RPBE": 3.7}, "spread_in_decades": 2.4}, {"celsius": 700, "log10_per_second": {"r²SCAN+rVV10": 5.2, "HSE06-D3(BJ)": 4.0, "rev-vdW-DF2": 6.1, "RPBE": 5.2}, "spread_in_decades": 2.1}]}, {"of": "Backwards from the path's end over the saddle.", "rates": [{"celsius": 400, "log10_per_second": {"r²SCAN+rVV10": 6.3, "HSE06-D3(BJ)": 4.7, "rev-vdW-DF2": 7.2, "RPBE": 7.7}, "spread_in_decades": 2.5}, {"celsius": 550, "log10_per_second": {"r²SCAN+rVV10": 7.6, "HSE06-D3(BJ)": 6.3, "rev-vdW-DF2": 8.4, "RPBE": 8.7}, "spread_in_decades": 2.1}, {"celsius": 700, "log10_per_second": {"r²SCAN+rVV10": 8.5, "HSE06-D3(BJ)": 7.4, "rev-vdW-DF2": 9.2, "RPBE": 9.5}, "spread_in_decades": 1.8}]}]}, "states": {"about": "All of these are r²SCAN+rVV10's, unless a key names another method. An atom's number is its place in the cell, and a bonded neighbour is any atom within about 1.3 times the sum of the covalent radii, which at a saddle can be a mere contact. Energies count from the surface before the step, with any arriving gas far away. An imaginary wavenumber is from DFT's curvature along a direction that the optimiser's model gave, so its size is a lower limit. A slab's gap and edges are those of the whole thin slab at its k-points, surface states and underside included, so they aren't the material's own. Those points omit Γ, so they can overstate even the slab's gap, and serve only to compare states. Where a molecule has no bound empty level, its LUMO is a state of its box. The dipole is the whole cell's, and is positive where its positive end is on top.", "in_order": [{"state": "the surface before the step", "is": "a minimum", "bonded_neighbours_Å": {"Sb4": "Ga7 2.63, Ga8 2.63, Ga16 2.67", "Ga8": "Sb20 2.61, Sb5 2.63, Sb4 2.63"}, "bader_charges_e": {"Sb4": -0.29, "Ga8": 0.33}, "gap_eV": {"r²SCAN+rVV10": 1.35, "HSE06-D3(BJ)": 1.69}, "band_edges_from_the_vacuum_eV": {"r²SCAN+rVV10": {"highest_filled": -5.06, "lowest_empty": -3.72}, "HSE06-D3(BJ)": {"highest_filled": -5.2, "lowest_empty": -3.51}}, "dipole_e_Å": 0.03}, {"state": "the arriving gas", "is": "a molecule of C₄H₁₀Te", "lengths_Å": {"Te73–C74": 2.16}, "bonded_neighbours_Å": {"Te73": "C74 2.16, C81 2.16", "C74": "H80 1.09, H79 1.09, C75 1.52, Te73 2.16"}, "bader_charges_e": {"Te73": 0.35, "C74": -0.23}, "homo_lumo_gap_eV": {"r²SCAN+rVV10": 3.63, "HSE06-D3(BJ)": 4.23}}, {"state": "the adsorbed complex", "is": "a minimum off the path, the lowest that was found with the gas whole, which may lie at another site", "energy_eV": -1.37, "lengths_Å": {"Te73–C74": 2.17, "Te73–Ga8": 2.78, "Te73–Sb11": 3.89}, "bonded_neighbours_Å": {"Ga8": "Sb20 2.63, Sb5 2.66, Sb4 2.67, Te73 2.78", "Sb11": "Ga2 2.62, Ga3 2.63, Ga23 2.68", "Te73": "C74 2.17, C81 2.17, Ga8 2.78", "C74": "H79 1.09, H80 1.09, C75 1.51, Te73 2.17"}, "bader_charges_e": {"Ga8": 0.35, "Sb11": -0.36, "Te73": 0.49, "C74": -0.25, "sum over the atoms from the gas": 0.19}, "gap_eV": {"r²SCAN+rVV10": 1.35, "HSE06-D3(BJ)": 1.7}, "dipole_e_Å": 0.69, "other_bonds_since_the_reactants": "Ga8–Te73 formed"}, {"state": "the path's start", "is": "a minimum", "energy_eV": -1.17, "lengths_Å": {"Te73–Sb4": 3.7, "C74–Ga8": 3.93, "Te73–C74": 2.17}, "other_bonds_since_the_reactants": "Ga7–Te73 formed"}, {"state": "the saddle", "is": "a saddle", "energy_eV": 0.28, "lengths_Å": {"Te73–Sb4": 3.57, "C74–Ga8": 2.32, "Te73–C74": 2.91}, "angles_deg": {"C74–Te73–Sb4": 63, "Te73–C74–Ga8": 116}, "imaginary_wavenumber_per_cm": 270, "bonded_neighbours_Å": {"Sb4": "Ga16 2.62, Ga8 2.64, Ga7 2.71", "Ga8": "C74 2.32, Sb4 2.64, Sb20 2.66, Sb5 2.67", "Te73": "C81 2.17, Ga7 2.70", "C74": "H79 1.08, H80 1.09, C75 1.48, Ga8 2.32"}, "bader_charges_e": {"Sb4": -0.32, "Ga8": 0.44, "Te73": 0.17, "C74": -0.27, "sum over the atoms from the gas": -0.05}, "gap_eV": {"r²SCAN+rVV10": 0.28, "HSE06-D3(BJ)": 0.49}, "dipole_e_Å": 0.47, "other_bonds_since_the_reactants": "Ga7–Te73 formed"}, {"state": "the path's end", "is": "a minimum", "energy_eV": -0.7, "lengths_Å": {"Te73–Sb4": 2.9, "C74–Ga8": 2.01, "Te73–C74": 4.45}, "bonded_neighbours_Å": {"Sb4": "Ga8 2.69, Ga16 2.71, Te73 2.90", "Ga8": "C74 2.01, Sb5 2.66, Sb4 2.69, Sb20 2.69", "Te73": "C81 2.17, Ga7 2.63, Sb4 2.90", "C74": "H79 1.09, H80 1.09, C75 1.52, Ga8 2.01"}, "bader_charges_e": {"Sb4": -0.13, "Ga8": 0.62, "Te73": 0.05, "C74": -0.32, "sum over the atoms from the gas": -0.46}, "gap_eV": {"r²SCAN+rVV10": 1.36, "HSE06-D3(BJ)": 1.71}, "dipole_e_Å": 0.38, "other_bonds_since_the_reactants": "Ga7–Te73 formed, and Sb4–Ga7 parted"}]}, "structures": {"about": "Positions in Å of the reacting groups and the atoms that hold them, with the vacuum along +z. The slab is periodic in its plane, so two bonded atoms may be printed a cell apart. The minima and saddles are r²SCAN+rVV10's.", "the path's start": "Sb4 2.20 4.16 16.21; Sb5 6.49 4.25 16.27; Ga7 0.04 5.69 15.86; Ga8 4.32 5.52 15.52; Ga16 2.18 2.98 13.86; Sb20 4.31 7.56 13.88; Te73 0.42 6.45 18.51; C74 2.42 7.27 18.49; C75 2.67 8.28 19.59; H76 3.71 8.60 19.55; H77 2.06 9.17 19.46; H78 2.48 7.86 20.58; H79 3.05 6.39 18.59; H80 2.56 7.70 17.49; C81 -0.66 8.25 19.03; C82 -2.14 7.93 19.13; H83 -2.70 8.83 19.40; H84 -2.54 7.58 18.17; H85 -2.34 7.16 19.88; H86 -0.25 8.58 19.98; H87 -0.45 8.99 18.26", "the saddle": "Sb4 2.15 4.03 16.15; Sb5 6.46 4.28 16.35; Ga7 0.01 5.66 15.85; Ga8 4.22 5.64 15.84; Ga16 2.13 2.97 13.75; Sb20 4.31 7.48 13.92; Te73 0.65 6.38 18.38; C74 3.45 6.79 17.71; C75 4.27 7.79 18.43; H76 4.68 8.54 17.75; H77 3.69 8.34 19.18; H78 5.10 7.32 18.96; H79 3.31 5.81 18.15; H80 2.74 7.13 16.96; C81 0.42 8.49 18.82; C82 -0.58 8.69 19.94; H83 -0.69 9.76 20.14; H84 -1.57 8.31 19.67; H85 -0.27 8.20 20.86; H86 1.41 8.86 19.07; H87 0.10 8.97 17.89", "the path's end": "Sb4 2.76 4.01 16.47; Sb5 6.58 4.07 16.23; Ga7 -0.43 5.80 15.68; Ga8 4.65 5.90 16.20; Ga16 2.08 3.15 13.99; Sb20 4.38 7.43 14.01; Te73 0.81 5.53 17.99; C74 5.00 7.03 17.83; C75 6.48 7.16 18.17; H76 7.06 7.51 17.32; H77 6.64 7.87 18.98; H78 6.89 6.20 18.48; H79 4.46 6.57 18.66; H80 4.55 8.02 17.66; C81 1.71 7.45 18.43; C82 0.64 8.38 18.97; H83 1.10 9.33 19.24; H84 -0.13 8.58 18.23; H85 0.16 7.97 19.86; H86 2.50 7.25 19.16; H87 2.16 7.81 17.51"}, "run_times": ["relaxations with the learned potential PET-MAD and D3(BJ) (72 atoms): 19 s on 8 vCPUs (AMD EPYC).", "search for the step's paths with the learned potential PET-MAD and D3(BJ) (87 atoms): 1,590 s on 16 vCPUs (Intel Xeon).", "r²SCAN+rVV10 relaxation in our DFT code, with the learned potential PET-MAD choosing the steps, 7 runs (72 to 87 atoms): 126 to 335 s each on 16 vCPUs (AMD EPYC, Intel Xeon).", "r²SCAN+rVV10 single point in our DFT code, with a search for lower electronic states, 10 runs (72 to 87 atoms): 159 to 659 s each on 16 vCPUs (AMD EPYC, AMD EPYC 9755, Intel Xeon, Intel Xeon 6975P-C, Intel Xeon Platinum 8259CL, Intel Xeon Platinum 8488C).", "r²SCAN+rVV10 relaxation of a molecule in our DFT code, with the learned potential PET-MAD choosing the steps (15 atoms): 37 s on 8 vCPUs (AMD EPYC).", "r²SCAN+rVV10 single point of a molecule in our DFT code, with a search for lower electronic states (15 atoms): 90 s on 8 vCPUs (Intel Xeon).", "r²SCAN+rVV10 search for saddles and their ends in our DFT code, with the learned potential PET-MAD choosing the steps (87 atoms): 8,062 s on 16 vCPUs (Intel Xeon).", "rev-vdW-DF2 single point of a molecule in our DFT code, with a search for lower electronic states (15 atoms): 21 s on 8 vCPUs (AMD EPYC).", "RPBE single point of a molecule in our DFT code, with a search for lower electronic states (15 atoms): 26 s on 8 vCPUs (Intel Xeon).", "HSE06-D3(BJ) single point of a molecule in our DFT code, with a search for lower electronic states (15 atoms): 58 s on 8 vCPUs (Intel Xeon).", "rev-vdW-DF2 single point in our DFT code, with a search for lower electronic states, 2 runs (72 to 87 atoms): 122 to 363 s each on 16 vCPUs (Intel Xeon, Intel Xeon Platinum 8259CL).", "RPBE single point in our DFT code, with a search for lower electronic states, 2 runs (72 to 87 atoms): 173 to 199 s each on 16 vCPUs (AMD EPYC 9755, Intel Xeon Platinum 8488C).", "HSE06-D3(BJ) single point in our DFT code, with a search for lower electronic states, 2 runs (72 to 87 atoms): 30 to 39 s each on one H100.", "rev-vdW-DF2 single points on 3 structures in our DFT code, with a search for lower electronic states (87 atoms): 658 s on 16 vCPUs (Intel Xeon 6975P-C).", "RPBE single points on 3 structures in our DFT code, with a search for lower electronic states (87 atoms): 620 s on 16 vCPUs (AMD EPYC 9755).", "HSE06-D3(BJ) single points on 3 structures in our DFT code, with a search for lower electronic states (87 atoms): 91 s on one H100.", "r²SCAN+rVV10 force constants by finite differences in our DFT code, 4 runs (72 to 87 atoms): 545 to 4,082 s each on 16 vCPUs (AMD EPYC, AMD EPYC 9755, Intel Xeon).", "r²SCAN+rVV10 force constants by finite differences in our DFT code (15 atoms): 448 s on 8 vCPUs (Intel Xeon).", "search for the lowest product with the learned potential PET-MAD and D3(BJ) (87 atoms): 450 s on 16 vCPUs (AMD EPYC).", "ωB97M-V single point in our DFT code, with a search for lower electronic states (87 atoms): 86 s on one H100."]}